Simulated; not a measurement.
{"formula": "SrSn2", "space_group": "R-3m", "property": "electric field gradients and quadrupole couplings", "method": {"name": "r²SCAN", "program": "dft", "known_error": "In our tests on 74 crystals, 83 quadrupole couplings of various elements lay typically 10% from the measured ones, and within 25% four times in five, though small ones can be far off."}, "notes": ["The gradients are for atoms at rest. Vzz is the tensor's principal value of largest size. A coupling is the size of eQVzz/h, for the isotope's tabulated quadrupole moment Q (Stone, IAEA, INDC(NDS)-0833, 2021).", "Spin–orbit coupling is left out, which can move the gradients at and beside Sn. In our tests it moved some heavy elements' by next to nothing, and Bi's in Bi₂Se₃ by over half."], "caution": "Some of these results are doubtful; see the notes after them.", "structure": {"cell": {"a": 4.529, "c": 17.528}, "sites": [["Sr", "3a", 0, 0, 0], ["Sn", "6c", 0, 0, 0.2041]], "relaxed_in": "r²SCAN", "starting_structure": "a guess, made by putting other elements into a known structure and scaling its cell"}, "values": {"sites": {"Sr": {"Vzz_1e21_V_per_m2": -3.0, "asymmetry": 0.0, "Vzz_axis": "along c (towards a neighbouring Sn)", "isotope": "87Sr", "quadrupole_coupling_size_MHz": 22.2, "highest_NQR_line_MHz": 3.69}, "Sn": {"Vzz_1e21_V_per_m2": -12.6, "asymmetry": 0.0}}}, "ground_state": {"method": "r²SCAN", "program": "dft", "energy_above_hull_meV_per_atom": 0, "magnetic_order": "none"}, "notes_on_the_results": {"notes": ["At Sn, a coarser mesh of k-points may change the gradient by up to a quarter, or by 0.04 × 10²¹ V/m² where it is small."]}, "run_times": {"this_property": ["r²SCAN single point with electric field gradients (3 atoms, 12,800 k-points): 15 s on 16 vCPUs (AMD EPYC).", "r²SCAN single point with electric field gradients (3 atoms, 5,324 k-points): 29 s on 4 vCPUs (AMD EPYC).", "Together these used 5.9 vCPU-minutes."]}}